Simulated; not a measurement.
{"subject": "A step of wet etching: the Si–Sn bond of SiH₂(OH)–SnH₃, attacked in water by HO₂⁻, as an oxidant, with 3 further water molecules", "context": "The cluster is a free molecule that stands for one site of SiGeSn, with no lattice to hold it. The etchant is met in the SC-1 clean. Clusters and etchants are crossed systematically, so this needn't be a workable etch, and one step's rate isn't a film's etch rate.", "cluster_smiles": "O[SiH2:1][SnH3:2]", "etchant_smiles": "[O-:3][OH:4]", "numbered_atoms": "1 is the centre, 2 leaves it, and 3 or an atom like it attacks, and parts from 4. Protons on N, O, S and halogens are free to move, so the names are of the starting forms.", "total_charge": -1, "method": {"search": "A learned potential (OrbMol-v2), with a correction for the solvent that we fitted to DFT, searched at random for the complexes, intermediates and saddles, with protons passing directly or by way of the other molecules. It kept only paths on which the named etchant breaks the named bond, though a water may bind the centre too, and which leave the cluster's other bonds whole. So an attack by another of the molecules, on another bond or on a capping group may be faster. Most of that search ran on a quicker network that we taught to copy the potential, which then refined the lowest. A further search sought only a 1,2-shift, in which the oxidant's O binds one end of the bond, and the other end moves on to it as the oxidant splits. All structures are closed shells, so no path by way of radicals, or of the solid's own electrons and holes, was searched.", "structures_and_vibrations": "B3LYP-D4 in PySCF, in a C-PCM continuum of water with SMD's radii (but at least 2 Å for metals), then converged the lowest candidates, followed each saddle downhill to both its ends by relaxations in short steps, and gave the vibrations, by differences of its forces. Its basis is def2-SVP on H to F, and def2-TZVP on heavier atoms without the main groups' f functions, with diffuse functions on N, chalcogens and halogens. Every structure, vibration and energy here is from DFT or beyond. ", "energies": "Final energies are single points by PySCF, in the def2-TZVPD basis with density fitting, in SMD's continuum of water at 25 °C, with SMD18's radii for Br and I and at least 2 Å for each metal. Elements past Kr have def2's scalar-relativistic core potentials, and there is no other relativity, no spin–orbit coupling and no counterpoise correction. The second continuum is C-PCM, with 1.2 times the van der Waals radii (1.32 Å for H, and at least 2.4 Å for metals) and no surface tensions. The values in a vacuum are on the same structures. There most ions with two or more negative charges don't bind their last electrons, which only the basis holds in. CCSD(T) is a composite estimate of its basis limit in a vacuum, with ωB97M-V's solvation energy added: Hartree–Fock in quadruple zeta, MP2's correlation extrapolated from triple and quadruple zeta (both by PySCF), and Psi4's DLPNO-CCSD(T) less its local MP2 in triple zeta, with its normal cut-offs, but for a tight one on pairs and looser ones on triples. The bases are jun-cc-pV(n+d)Z for H, B to F and Al to Cl, cc-pwCVnZ for the d block, and aug-cc-pwCVnZ less its highest diffuse shell for the heavier p block, with core potentials from Cu on. The d block's outer cores and the heavier p block's d shells are correlated, and other cores are frozen. On 14 small reactions of ours, the local approximation was 0.014 eV (0.6% of their mean size) from canonical CCSD(T) on average, and at most 0.04 eV (3%), and bound every complex a little too weakly.", "charges_and_bond_orders": "Charges, Wiberg's bond orders (both in intrinsic atomic orbitals) and frontier levels are ωB97M-V's in SMD. Atoms are numbered by their lines in that point's own structure, and angles are in degrees.", "free_energies": "A free energy adds to each method's energy the zero-point and thermal terms of a rigid rotor and harmonic oscillator, with Grimme's free-rotor entropy for soft modes, at 1 mol/L. Each state is the lowest arrangement that was found for it, with no symmetry number or entropy of conformers, so values are for one bond. Changes of conformer and of hydrogen bonds, the moves of protons away from an intermediate's centre or within the reactants' and products' complexes, and a metal's uptake of water are all taken to be fast.", "barriers_and_rates": "The barrier is the largest rise in free energy along the path, from the separate reactants, their complex, or any intermediate that is reached before that rise's top. B3LYP-D4, with estimated thermal terms, judges which minima off the path are so reached. But where such a minimum seemed deep enough to raise the barrier, and its way in lay within about 30 kJ/mol of that top, ωB97M-V at 25 °C settles it for all methods. Every method's barrier is along the path that is lowest by ωB97M-V, which needn't be its own lowest. Rates are Eyring's, with no tunnelling or recrossing. The continuum is that of pure water at 25 °C at every temperature, which is a rough stand-in for a hot or concentrated bath, and its own entropy is counted in the energy. Bringing molecules together costs a gas's entropy here, so a barrier from the separate reactants probably grows too fast with temperature, by roughly 15 kJ/mol in 100 K, and these rates give no reliable activation energy."}, "known_errors": "These calculations missed their check against measurements, in every method. On 31 measured rates of molecules in water, ωB97M-V's barriers are 13 kJ/mol (17%) off on average, which is over a hundredfold in rate. It orders 49 of 53 clearly different pairs of molecules' rates rightly, but its differences are about as far off as the measured ones are large. Against 19 etch rates of Si, Ge and their compounds, each taken as one site's barrier, it's 27 kJ/mol (30%) off, and orders only 16 of 21 clear pairs rightly, so it doesn't predict selectivities. Its 22 activation energies are 30 kJ/mol (51%) too low on average. No molecule tested an oxidation, fluoride's attack on Si, or any bond of Si or Ge but Si–O, and nothing tested HfO₂, ZrO₂, a low-k film or any III–V compound but AlN. In our oxidations by peroxides, ωB97M-V is on average 14 kJ/mol (about 12% of the barrier) above CCSD(T) at 100 highest saddles whose O–O is over 1.7 Å, by up to 49, but on average level with it at 292 shorter ones. So a barrier with a long O–O is probably too high, and its choice between two mechanisms with unlike O–O lengths is unreliable. The products' complex is the lowest oxidised form that was found, which may lie further steps beyond the last saddle. In our own tests, three new searches in place of the one, with an earlier and less thorough way of following them up, moved 102 barriers by 4 kJ/mol (6%) on average, 13 of them by over 10, and by at most 26. Converging and vibrating the structures again in a triple-zeta basis on every atom moved 21 smaller cases' barriers by 1.2 kJ/mol (1.4%) on average, and by at most 4. The forces leave out the grid's response. Adding it, on a finer grid, moved 34 structures' free energies by 0.3 kJ/mol on average (0.4% of a typical barrier), and by at most 3.", "separate_reactants": {"about": "The zero of every level is the cluster alone at 1 mol/L, and the etchant together with its waters at 1 mol/L, each in the continuum. The etchant's waters are arranged as in a further search, for forms with fewer hydrogen bonds, whose softer vibrations lower the free energy. ", "cluster": {"centre": "Si2", "centre's_charge": 0.81, "centre's_neighbours": [{"atoms": "Si2–Sn3", "group": "SnH₃, which leaves", "length_ang": 2.585, "bond_order": 0.94, "charge": 0.49}, {"atoms": "Si2–O1", "group": "OH", "length_ang": 1.669, "bond_order": 0.74, "charge": -0.91, "hydrogen_bonds_accepted": 0, "angle_from_the_leaving_atom": 112}, {"atoms": "Si2–H5", "group": "H", "length_ang": 1.483, "bond_order": 0.93, "charge": -0.15, "angle_from_the_leaving_atom": 111}, {"atoms": "Si2–H6", "group": "H", "length_ang": 1.489, "bond_order": 0.9, "charge": -0.18, "angle_from_the_leaving_atom": 110}], "highest_filled_eV": -9.332, "lowest_empty_eV": 0.867}, "etchant_with_its_waters": {"molecules": "HO₂⁻ + 3 H₂O", "highest_filled_eV": -8.871, "imaginary_modes_counted_as_real_per_cm": ["54i"]}}, "mechanism": "oxidation in several steps", "lowest_path_found": [{"point": "the reactants' complex", "molecules": "SiSnH₅O⁻ + H₂O₂ + 3 H₂O", "free_energy_at_25_C_kJ_per_mol": {"ωB97M-V": 0.0, "PBE0-D3(BJ)": -4.8, "r²SCAN-D4": -7.0, "LC-ωPBE-D3(BJ)": 2.1, "CCSD(T)": -0.6, "ωB97M-V in C-PCM": -7.2}, "energy_without_thermal_terms_by_ωB97M-V_kJ_per_mol": -68.1, "centre": "Si2", "centre's_charge": 0.82, "centre's_neighbours": [{"atoms": "Si2–Sn3", "group": "SnH₃, which leaves", "length_ang": 2.595, "bond_order": 0.92, "charge": 0.41}, {"atoms": "Si2–O1", "group": "O", "length_ang": 1.616, "bond_order": 0.89, "charge": -1.02, "hydrogen_bonds_accepted": 3, "angle_from_the_leaving_atom": 111}, {"atoms": "Si2–H10", "group": "H", "length_ang": 1.496, "bond_order": 0.88, "charge": -0.19, "angle_from_the_leaving_atom": 107}, {"atoms": "Si2–H11", "group": "H", "length_ang": 1.495, "bond_order": 0.88, "charge": -0.19, "angle_from_the_leaving_atom": 107}]}, {"point": "saddle 1", "what": "Between the two ends of its descents, Si2–O4 forms.", "unstable_mode_per_cm": "80i", "that_mode_mostly_changes": ["Si2–O4"], "free_energy_at_25_C_kJ_per_mol": {"ωB97M-V": 31.8, "PBE0-D3(BJ)": 34.5, "r²SCAN-D4": 29.0, "LC-ωPBE-D3(BJ)": 39.4, "CCSD(T)": 36.1, "ωB97M-V in C-PCM": 24.1}, "energy_without_thermal_terms_by_ωB97M-V_kJ_per_mol": -44.9, "centre": "Si2", "centre's_charge": 0.82, "centre's_neighbours": [{"atoms": "Si2–Sn3", "group": "SnH₃, which leaves", "length_ang": 2.574, "bond_order": 0.93, "charge": 0.45}, {"atoms": "Si2–O1", "group": "OH", "length_ang": 1.672, "bond_order": 0.74, "charge": -0.92, "hydrogen_bonds_accepted": 0, "angle_from_the_leaving_atom": 116}, {"atoms": "Si2–O4", "group": "O(O)", "length_ang": 2.427, "bond_order": 0.15, "charge": -0.54, "hydrogen_bonds_accepted": 2, "angle_from_the_leaving_atom": 77}, {"atoms": "Si2–H10", "group": "H", "length_ang": 1.486, "bond_order": 0.88, "charge": -0.19, "angle_from_the_leaving_atom": 113}, {"atoms": "Si2–H11", "group": "H", "length_ang": 1.503, "bond_order": 0.86, "charge": -0.22, "angle_from_the_leaving_atom": 106}]}, {"point": "intermediate 1", "what": "an adduct", "molecules": "SiSnH₇O₃⁻ + 3 H₂O", "free_energy_at_25_C_kJ_per_mol": {"ωB97M-V": -1.1, "PBE0-D3(BJ)": -0.5, "r²SCAN-D4": -17.2, "LC-ωPBE-D3(BJ)": 26.3, "CCSD(T)": 0.3, "ωB97M-V in C-PCM": -17.3}, "energy_without_thermal_terms_by_ωB97M-V_kJ_per_mol": -70.2, "centre": "Si2", "centre's_charge": 1.17, "centre's_neighbours": [{"atoms": "Si2–Sn3", "group": "SnH₃, which leaves", "length_ang": 3.051, "bond_order": 0.45, "charge": 0.04}, {"atoms": "Si2–O1", "group": "OH", "length_ang": 1.702, "bond_order": 0.63, "charge": -0.9, "hydrogen_bonds_accepted": 1, "angle_from_the_leaving_atom": 171}, {"atoms": "Si2–O4", "group": "O(O)", "length_ang": 1.727, "bond_order": 0.63, "charge": -0.55, "hydrogen_bonds_accepted": 1, "angle_from_the_leaving_atom": 73}, {"atoms": "Si2–H10", "group": "H", "length_ang": 1.477, "bond_order": 0.86, "charge": -0.2, "angle_from_the_leaving_atom": 81}, {"atoms": "Si2–H11", "group": "H", "length_ang": 1.478, "bond_order": 0.87, "charge": -0.2, "angle_from_the_leaving_atom": 84}], "imaginary_modes_counted_as_real_per_cm": ["11i"]}, {"point": "saddle 2", "what": "Between the two ends of its descents, Sn3–O5 forms, Si2–Sn3 breaks, O4–O5 breaks and H9 moves from O1 to O4.", "unstable_mode_per_cm": "307i", "that_mode_mostly_changes": ["O4–O5", "Sn3–O5"], "free_energy_at_25_C_kJ_per_mol": {"ωB97M-V": 21.4, "PBE0-D3(BJ)": 15.7, "r²SCAN-D4": -10.6, "LC-ωPBE-D3(BJ)": 47.0, "CCSD(T)": 12.5, "ωB97M-V in C-PCM": 10.3}, "energy_without_thermal_terms_by_ωB97M-V_kJ_per_mol": -49.8, "centre": "Si2", "centre's_charge": 1.02, "centre's_neighbours": [{"atoms": "Si2–Sn3", "group": "SnH₃, which leaves", "length_ang": 2.755, "bond_order": 0.67, "charge": 0.32}, {"atoms": "Si2–O1", "group": "OH", "length_ang": 1.732, "bond_order": 0.58, "charge": -0.9, "hydrogen_bonds_accepted": 2, "angle_from_the_leaving_atom": 151}, {"atoms": "Si2–O5", "group": "O(O)", "length_ang": 1.742, "bond_order": 0.6, "charge": -0.58, "hydrogen_bonds_accepted": 1, "angle_from_the_leaving_atom": 73}, {"atoms": "Si2–H10", "group": "H", "length_ang": 1.504, "bond_order": 0.82, "charge": -0.23, "angle_from_the_leaving_atom": 85}, {"atoms": "Si2–H11", "group": "H", "length_ang": 1.486, "bond_order": 0.87, "charge": -0.2, "angle_from_the_leaving_atom": 101}], "other_changing_bonds": [{"atoms": "Sn3–O5", "length_ang": 2.788, "bond_order": 0.12}, {"atoms": "O4–O5", "length_ang": 1.594, "bond_order": 0.85}, {"atoms": "O4–H9", "length_ang": 3.524, "bond_order": 0}]}, {"point": "the products' complex", "molecules": "SiSnH₅O₂⁻ + 4 H₂O", "free_energy_at_25_C_kJ_per_mol": {"ωB97M-V": -446.1, "PBE0-D3(BJ)": -428.0, "r²SCAN-D4": -442.2, "LC-ωPBE-D3(BJ)": -439.9, "CCSD(T)": -459.2, "ωB97M-V in C-PCM": -439.5}, "energy_without_thermal_terms_by_ωB97M-V_kJ_per_mol": -516.6, "centre": "Si2", "centre's_charge": 1.32, "centre's_neighbours": [{"atoms": "Si2–Sn3", "group": "SnH₃(O), which leaves", "length_ang": 3.36, "bond_order": 0, "charge": 1.04}, {"atoms": "Si2–O1", "group": "O(Sn)", "length_ang": 1.653, "bond_order": 0.76, "charge": -1.03, "hydrogen_bonds_accepted": 1}, {"atoms": "Si2–O5", "group": "O", "length_ang": 1.607, "bond_order": 0.9, "charge": -1.04, "hydrogen_bonds_accepted": 3}, {"atoms": "Si2–H10", "group": "H", "length_ang": 1.494, "bond_order": 0.84, "charge": -0.23}, {"atoms": "Si2–H11", "group": "H", "length_ang": 1.497, "bond_order": 0.84, "charge": -0.24}]}], "net_reaction": {"about": "That bond's reaction with the neutral reagent, between separate molecules in the continuum with no explicit water, each at 1 mol/L but for water, which is pure. The path's own products may differ from these, as by taking up water. Against eight measured equilibria, ωB97M-V's net reactions are 28 kJ/mol (109%) too favourable for the four in which HF replaces a borate's OH, and 6 (47%) off on average for the rest.", "smiles": "OO + O[SiH2][SnH3] >> O + O[SiH2][O][SnH3]", "free_energy_at_25_C_kJ_per_mol": {"ωB97M-V": -458.2, "PBE0-D3(BJ)": -435.7, "r²SCAN-D4": -450.5, "LC-ωPBE-D3(BJ)": -452.5, "CCSD(T)": -470.6, "ωB97M-V in C-PCM": -451.0}, "energy_without_thermal_terms_by_ωB97M-V_kJ_per_mol": -473.8}, "other_saddles_or_held_points": {"about": "These are the structures' own B3LYP-D4 energies, with no thermal terms, above the reactants' complex. None is on the paths above.", "list": [{"between": ["the products' complex", "an intermediate with the bond broken and a new group on the centre"], "is_a_saddle": true, "energy_kJ_per_mol": -5.1, "changing_bonds_ang": ["Sn–O 2.81", "O–O 1.61"]}, {"between": ["intermediate 1", "an intermediate with the bond broken and a new group on the centre"], "is_a_saddle": true, "energy_kJ_per_mol": 27.6, "changing_bonds_ang": ["O–Si 1.73", "Si–Sn 2.76", "Si–O 1.79"]}]}, "starts_in_the_search": 13581, "series": ["MH₂(OH)–M′H₃, in which what changes is the elements M and M′", "SiH₂(OH)–SnH₃ with each etchant"], "structures_ang": {"the separate cluster": ["O 0.509 0.593 -2.043", "Si 0.985 0.416 -0.453", "Sn -0.856 -0.653 1.013", "H -0.307 1.084 -2.225", "H 2.187 -0.449 -0.518", "H 1.383 1.733 0.118", "H -0.373 -0.714 2.661", "H -2.317 0.249 0.933", "H -1.211 -2.258 0.513"], "the reactants' complex": ["O -0.910 -0.765 0.487", "Si -0.925 -1.366 -1.014", "Sn 0.340 0.191 -2.660", "O 1.134 -1.357 1.953", "O 2.202 -1.226 0.986", "O 2.369 1.467 0.883", "O -3.100 -0.799 1.993", "O -0.314 1.805 0.688", "H 0.308 -1.154 1.391", "H -2.311 -1.530 -1.552", "H -0.285 -2.714 -1.107", "H 0.199 -0.280 -4.317", "H -0.233 1.820 -2.599", "H 2.034 0.297 -2.356", "H 2.340 -0.239 0.953", "H 2.653 1.848 1.728", "H 1.397 1.667 0.822", "H -2.285 -0.780 1.414", "H -3.504 0.073 1.877", "H -0.525 2.200 -0.172", "H -0.584 0.840 0.601"], "saddle 1": ["O -2.220 -0.724 -1.651", "Si -0.910 -1.637 -1.155", "Sn 1.360 -0.956 -2.159", "O -0.417 0.462 -0.041", "O -0.998 1.584 -0.772", "O 1.874 1.201 1.012", "O -1.758 0.302 2.218", "O 0.732 0.618 3.517", "H -2.102 0.227 -1.447", "H -0.821 -1.997 0.284", "H -1.280 -2.941 -1.805", "H 1.315 0.686 -2.695", "H 2.652 -1.040 -1.018", "H 1.901 -1.868 -3.529", "H -0.334 1.764 -1.463", "H 1.010 0.935 0.564", "H 2.529 0.586 0.647", "H -2.305 1.098 2.293", "H -1.295 0.383 1.325", "H 1.248 0.812 2.703", "H -0.182 0.502 3.174"], "intermediate 1": ["O 0.992 1.593 -1.472", "Si 0.950 -0.094 -1.249", "Sn 0.593 -3.030 -0.501", "O 1.143 -0.191 0.464", "O 1.566 1.106 1.094", "O -1.433 2.764 -0.884", "O -1.095 -0.793 2.062", "O -0.920 1.979 1.725", "H 1.575 2.063 -0.851", "H -0.366 -0.324 -1.880", "H 2.119 -0.582 -2.009", "H -0.976 -3.643 0.080", "H 0.764 -4.202 -1.834", "H 1.584 -3.930 0.669", "H 0.681 1.485 1.367", "H -2.128 2.276 -1.351", "H -0.586 2.363 -1.196", "H -1.690 -1.400 1.596", "H -0.297 -0.747 1.492", "H -1.230 2.246 0.827", "H -1.247 1.062 1.853"], "saddle 2": ["O 1.101 1.296 -1.530", "Si 1.595 0.097 -0.381", "Sn 1.016 -1.731 1.597", "O 0.119 -0.869 -2.594", "O 0.465 -1.048 -1.049", "O -1.117 1.687 2.209", "O -1.540 1.853 -0.552", "O -2.237 -0.852 -0.440", "H 1.579 2.138 -1.477", "H 1.742 1.073 0.754", "H 2.964 -0.332 -0.769", "H 2.324 -1.764 2.762", "H -0.320 -1.207 2.599", "H 0.663 -3.424 1.380", "H -2.711 -1.219 -1.201", "H -1.240 1.773 1.235", "H -0.850 0.762 2.337", "H -0.660 1.767 -0.978", "H 0.310 0.090 -2.680", "H -1.916 0.945 -0.598", "H -1.287 -1.033 -0.624"], "the products' complex": ["O 1.221 -0.003 -1.342", "Si -0.394 -0.337 -1.452", "Sn 2.202 1.751 -1.010", "O -3.770 -0.245 0.251", "O -1.139 -0.347 -0.028", "O 2.285 -1.898 0.440", "O -0.155 -1.911 1.843", "O -0.808 1.792 1.533", "H -3.935 0.573 0.742", "H -0.470 -1.670 -2.122", "H -1.006 0.676 -2.368", "H 1.208 2.940 -1.723", "H 2.318 1.863 0.688", "H 3.688 1.492 -1.800", "H -0.574 -1.337 1.126", "H 1.995 -1.241 -0.233", "H 1.490 -1.991 1.012", "H -0.618 -2.761 1.789", "H -2.774 -0.273 0.130", "H -0.912 0.994 0.938", "H 0.149 1.931 1.586"]}, "run_times": ["search by a learned potential (OrbMol-v2) plus a model of solvation, 3 runs (12 to 21 atoms): 128 to 1,168 s each on 16 vCPUs (AMD EPYC).", "convergence of saddles, with the descents to their ends, by B3LYP-D4 in C-PCM water, in PySCF, 8 runs (21 atoms): 157 to 999 s each on 8 vCPUs (AMD EPYC).", "relaxation of the lowest candidates by B3LYP-D4 in C-PCM water, in PySCF, 5 runs (21 atoms): 83 to 401 s each on 8 vCPUs (AMD EPYC, Intel Xeon).", "search by a learned potential (OrbMol-v2) plus a model of solvation, 2 runs (21 atoms): 376 to 589 s each on 32 vCPUs (AMD EPYC, Intel Xeon).", "vibrations by B3LYP-D4 in C-PCM water, in PySCF, 7 runs (21 atoms): 339 to 502 s each on 16 vCPUs (AMD EPYC).", "def2-TZVPD single points in PySCF, in four functionals in SMD water, and in ωB97M-V also in C-PCM and a vacuum, 18 runs (3 to 21 atoms): 18 to 627 s each on 4 vCPUs (AMD EPYC, Intel Xeon).", "search by a learned potential (OrbMol-v2) plus a model of solvation, 4 runs (3 to 10 atoms): 10 to 225 s each on 4 vCPUs (AMD EPYC, Intel Xeon).", "relaxation of the lowest candidates by B3LYP-D4 in C-PCM water, in PySCF, 6 runs (3 to 12 atoms): 17 to 157 s each on 4 vCPUs (AMD EPYC).", "vibrations by B3LYP-D4 in C-PCM water, in PySCF, 6 runs (3 to 12 atoms): 7 to 170 s each on 4 vCPUs (AMD EPYC).", "search by a learned potential (OrbMol-v2) plus a model of solvation, with no result as it stopped with an error: 42 s on 16 vCPUs (Intel Xeon)."]}